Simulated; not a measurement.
{"step": "RhF6* + Zn* → RhF5* + ZnF*", "covered_by": "Zn*, 16 in the cell, or 15.9 a nm²", "face": "Rh(111)", "about": "Part of a network of reactions for the thermal atomic layer deposition of Rh on itself. The slab was cut from the crystal at rev-vdW-DF2's lattice (a = 3.811 Å), and is 6.6 Å thick, with its lowest 50% of atoms held. In rev-vdW-DF2's tests of this slab with Cl, CO and an adatom, a finer k-mesh than the energies' moved an energy of adsorption by up to 0.01 eV (0.6%), a wider cell (where the site was the same) by 0.04 eV (2.1%), and more held layers by 0.06 eV (3.0%), where the percentages are of those energies' mean size. The clean slab has no moment in rev-vdW-DF2, but r²SCAN+rVV10 has a magnetic state that is 3 meV an atom lower, which isn't used.", "method": "Plane-wave PAW DFT in our DFT code. rev-vdW-DF2 made the structures and vibrations, from starts that learned potentials proposed, and r²SCAN+rVV10, optB88-vdW and RPBE are single points on those structures. optB88-vdW is close kin to rev-vdW-DF2, so their agreement shows little. RPBE has no dispersion, so it binds large fragments too weakly, to the slab and to each other. A star marks what is adsorbed. Energies are electronic, with no zero-point energy unless they say so. PET-MAD ran with D3 dispersion. The slab is Rh64, with its lowest 32 atoms held, in a cell of 1.01 nm² by 25 Å, with a dipole correction. Its k-mesh is 2×2 shifted for structures and 3×3 shifted for energies, which are extrapolated from a Gaussian smearing of 0.2 eV. Each energy had a search for lower electronic states. rev-vdW-DF2's also tested for a magnet, and the other methods have spin only where it found one. In a bond or a structure the slab's atoms are marked (s) and the layer's (l), and z is from the slab's highest atom under the layer alone. Atoms count as bonded within 1.22 times the sum of their covalent radii plus 0.1 Å, and hollows of different stacking aren't told apart. Wavenumbers are with the slab held still, so by the reduced mass the stretch of a bond to one of its atoms is too low, by up to about half where that atom is much the lighter. The layer is held still too, so the stretch of a heavy atom's bond to one of its light atoms can be several times too low. The layer serves as the surface. Its atoms stay near their places in the lowest arrangement found in which all touch the slab, and none of the slab's moves by over about 1.8 Å. Each energy is taken against that layer alone. Whatever the equation names is added to the whole layer. Whether such a layer would form, or last at a process's temperature, isn't tested here. Each reactant and product is at its lowest found, in a cell of its own with the whole layer.", "the_layer_alone_in_rev-vdW-DF2": {"copies_by_their_bonds": {"Zn to 3 Rh": 16}, "contacts_of_bonding_length_between_copies": {"Zn–Zn": 48}}, "search": "The learned potential PET-MAD began 36 scans and 80 guesses with the bonds half made, and refined the lowest. DFT tried 2 of its lowest paths, and a lower one may exist. Moves between sites are taken to be faster than the step.", "known_errors": ["Against 15 barriers of small molecules on Ru, Rh, Ir and NiAl, derived from measurements (three are those of functionals that match molecular beams, one of them RPBE), the mean absolute error was 0.41 eV (46% of the mean size) in rev-vdW-DF2, 0.50 (55%) in r²SCAN+rVV10, 0.35 (39%) in optB88-vdW and 0.16 (18%) in RPBE. On average rev-vdW-DF2 put the 7 from the gas 0.56 eV (77%) too low, the 5 splittings on the surface 0.29 eV (31%) too low and the 3 recombinations 0.28 eV (22%) too high. In rev-vdW-DF2, 29 differences between them of over 0.2 eV (0.87 on average) were 58% off, and 86% had the right sign. So rev-vdW-DF2 missed our pass mark (0.2 eV and 25%, with differences under 50% off and 85% right in sign). RPBE met it. Trends between faces are barely tested. No measured case had a halogen, a precursor or a large ligand, or was on Mo or a silicide.", "In all 26 whole reactions that were checked against tabulated enthalpies (of metal halides, carbonyls and RuO₄), all four methods put the way from the gaseous precursor to the film too far uphill, by a mean 1.6 to 1.9 eV a molecule (47% to 57% of the mean size). Their spread doesn't show this error, and how it's shared among the steps is unknown.", "That check is of clean faces. Among spectators only two values were checked, water's binding among O on Ru and CO's barrier to burning among O on Rh (with 0.44 of a layer, against the measured 0.5), and the mean absolute error was 0.18 eV (20% of the mean size) in rev-vdW-DF2, 0.33 (37%) in r²SCAN+rVV10, 0.18 (21%) in optB88-vdW and 0.27 (30%) in RPBE. These are too few for a pass.", "A lower arrangement may exist. A fragment that is no step's reactant has seldom had such a start.", "Of 161 random states and tops on covered faces, a search twice as long from another seed found one lower by over 0.1 eV for 29 (18%), by 1.12 eV at most, and only a higher one for 25. It found one for 1 of the 2 that had none.", "In 14 random cases with no spin in the narrower cells, VASP's r²SCAN+rVV10 gave the saddles' heights over their two ends within 0.008 eV of this program's on average (1.0% of their mean size), and 0.04 eV at worst."], "outcome": "The top is a saddle that was converged on DFT's forces, with a negative curvature along its mode. DFT relaxations from its two sides gave the structures before and after it. Those could stop at 0.05 eV/Å, so either may be a shelf and no true minimum. It's the highest point of a path of several stages, not all of which DFT followed.", "top_above_the_reactants_eV": {"covered": {"rev-vdW-DF2": -0.22, "r²SCAN+rVV10": -0.18, "optB88-vdW": -0.24, "RPBE": -0.24, "range": "0.06 eV, 27% of their mean size (0.06 eV without RPBE)"}}, "rates": {"about": "By transition-state theory, at kT/h over the highest in free energy of the top and the two sides, with no tunnelling, diffusion or count of equivalent paths. Where two fragments meet, a constant is per site, and is to be multiplied by both coverages. The adsorbate's atoms vibrate harmonically on a rigid slab, with imaginary modes and those under 50 cm⁻¹ raised to that, which understates the entropy of what is loosely bound. They leave out the layer's own vibrations and the entropy of its arrangements. The products apart have no energy here, so no rise to them is counted.", "°C": [200, 300, 400], "forward": "In every method its free energy only falls, so it's at the theory's ceiling of kT/h, about 1e13 per s."}, "in_rev-vdW-DF2": {"apart": {"RhF6*": "Rh to 1 Zn; F to 2 Zn (×3)", "Zn*": "Zn to 3 Zn"}, "along_the_path": {"before": {"eV_against_the_top_on_the_structures_mesh": -0.01, "parting_Rh1–F6_Å": 1.88, "forming_F6–Zn8_Å": 4.79, "bonded": "Rh to 1 Zn; F to 2 Zn (×3); Zn to 3 Zn"}, "top": {"eV_against_the_top_on_the_structures_mesh": 0.0, "parting_Rh1–F6_Å": 1.89, "forming_F6–Zn8_Å": 4.2, "bonded": "Rh to 1 Zn; F to 2 Zn (×3); Zn to 2 Zn"}, "after": {"eV_against_the_top_on_the_structures_mesh": -0.72, "parting_Rh1–F6_Å": 2.03, "forming_F6–Zn8_Å": 1.92, "bonded": "Rh to 1 Zn; F to 2 Zn (×3); Zn to 3 Zn"}}, "at_the_top": {"bonds_to_the_slab_Å": {"Rh1–Zn(l)": [2.59], "F2–Zn(l)": [2.12, 2.12], "F3–Zn(l)": [2.12, 2.13], "F5–Zn(l)": [2.12, 2.12], "Zn8–Zn(l)": [2.6, 2.64]}, "own_bonds_Å": {"Rh1–F2": 2.2, "Rh1–F3": 2.19, "Rh1–F4": 1.88, "Rh1–F5": 2.19, "Rh1–F6": 1.89, "Rh1–F7": 1.88}, "bader_charge_e": -1.98, "bader_charges_e": {"Rh1": 1.49, "F2": -0.7, "F3": -0.7, "F4": -0.52, "F5": -0.71, "F6": -0.53, "F7": -0.53, "Zn8": 0.23}, "work_function_eV": {"the_layer_alone": 4.66, "with_it": 6.27}, "wavenumbers_cm-1": "20i 43 44 50 89 100 104 107 110 194 197 210 213 218 233 250 277 283 312 319 336 591 597 600", "structure_Å": "Rh1 0.00 0.00 4.59; F2 1.74 0.96 3.65; F3 0.03 -1.98 3.65; F4 1.42 -0.80 5.53; F5 -1.72 0.97 3.64; F6 -1.45 -0.81 5.48; F7 -0.02 1.67 5.46; Zn8 -4.91 1.27 4.30; Zn(l) 0.04 -0.03 2.00; Zn(l) 2.82 -0.08 2.13; Zn(l) 1.40 2.41 2.14; Zn(l) -1.39 -2.43 2.14; Zn(l) 1.47 -2.43 2.14; Zn(l) -2.73 -0.09 2.11; Zn(l) -1.31 2.41 2.13; Zn(l) -4.01 2.39 2.09; Zn(l) -5.36 -0.10 2.14"}}, "notes": ["The equation's Zn* is a further atom on the whole layer, which is often bound more weakly than the layer's own, and its coverage isn't the layer's. Handing the same piece to the layer's own atoms is another step, the plain splitting.", "RhF6* is bound differently on the clean face (F to 1 Rh (×3)), so the two faces' values are of unlike states.", "The clean face's top is no saddle.", "The two faces' tops are bound in unlike ways, so their difference includes a change of path.", "Where a top lies below the reactants or the products, the barrier is only the rise to the higher of those."], "doubts": ["Some of these results are doubtful; see the notes after them."], "notes_on_the_results": {"doubts": ["On PET-MAD 17 of 112 starts of RhF6* broke up, so it may split as it lands. Its state is only the lowest that stayed whole.", "RhF6* on the clean face has a moment, but r²SCAN+rVV10 would make the whole slab a magnet. So that method ran without spin, and its energy includes rev-vdW-DF2's change with spin, of -0.07 eV.", "The clean face's top has a moment, but r²SCAN+rVV10 would make the whole slab a magnet. So that method ran without spin, and its energy includes rev-vdW-DF2's change with spin, of -0.05 eV.", "Past the top the new bond has formed, but the products are still joined. DFT didn't follow the rest of the way, so the barrier may be too low."]}, "run_times": ["a search for a fragment's layers with the learned potential PET-MAD (84 atoms): 1,088 s on 16 vCPUs (AMD EPYC).", "anneals by molecular dynamics, and relaxations with a learned potential, and not DFT (80 atoms): 96 s on one shared H100.", "relaxations with a learned potential, and not DFT (80 atoms): 1 s on one shared H100.", "rev-vdW-DF2 relaxation of a slab in our DFT code, 2 runs (80 atoms): 43 to 57 s each on 16 vCPUs (AMD EPYC).", "rev-vdW-DF2 single point on a slab in our DFT code, with a search for lower electronic states, 4 runs (80 to 88 atoms): 45 to 1,047 s each on 16 vCPUs (AMD EPYC, Intel Xeon).", "a search for a fragment's poses with the learned potential PET-MAD (87 atoms): 916 s on 16 vCPUs (AMD EPYC).", "a search for a step's saddles with the learned potential PET-MAD (88 atoms): 3,450 s on 16 vCPUs (Intel Xeon).", "rev-vdW-DF2 search for a saddle and its ends in our DFT code, with the learned potential PET-MAD choosing the steps (88 atoms): 1,036 s on 16 vCPUs (Intel Xeon).", "r²SCAN+rVV10 single point on a slab in our DFT code, with a search for lower electronic states, 2 runs (80 to 88 atoms): 224 to 253 s each on 16 vCPUs (AMD EPYC).", "optB88-vdW single point on a slab in our DFT code, with a search for lower electronic states, 2 runs (80 to 88 atoms): 72 to 101 s each on 16 vCPUs (AMD EPYC, Intel Xeon).", "RPBE single point on a slab in our DFT code, with a search for lower electronic states, 2 runs (80 to 88 atoms): 35 to 91 s each on 16 vCPUs (AMD EPYC, Intel Xeon).", "rev-vdW-DF2 force constants of an adsorbate by finite differences in our DFT code, 2 runs (88 atoms): 372 to 460 s each on 16 vCPUs (AMD EPYC)."]}